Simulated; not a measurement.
{"formula": "Y6Pd5Ga", "space_group": "Cmmm", "property": "Bader charges", "method": {"name": "r²SCAN, with Bader's analysis of the density", "program": "our DFT code", "known_error": "In our tests on over 100 crystals, our DFT code's and VASP's mean charges of an element differed by 0.01 e in the median, and by about 0.3 e at most, in perchlorates, where our DFT code's match a calculation with all the electrons."}, "notes": ["Sites are numbered by element in the order of the structure's list, and are given only where an element's atoms differ by 0.05 e or more.", "A Bader charge is not an oxidation state: in a salt it's usually smaller, and in an alloy it also counts how the atoms share the space.", "Our own script averages the atoms' charges, and gives any maximum of the density on a bond between two like atoms of a non-metal or metalloid to those atoms.", "Electrons between the atoms, as in an electride, count as an atom's unless the density has a maximum there."], "values": {"mean_charges_e": {"Y": 1.63, "Pd": -1.69, "Ga": -1.33}, "charges_of_unlike_sites_e": {"Pd1": -1.72, "Pd2": -1.66, "Pd3": -1.71}, "mean_basin_volumes_Å3": {"Y": 15.8, "Pd": 27.9, "Ga": 26.1}}, "structure": {"cell": {"a": 4.98, "b": 14.958, "c": 6.991}, "sites": [["Y", "4k", 0, 0, 0.2443], ["Y", "8n", 0, 0.3315, 0.25], ["Pd", "2b", 0.5, 0, 0], ["Pd", "4i", 0, 0.1685, 0], ["Pd", "4j", 0, 0.1572, 0.5], ["Ga", "2c", 0.5, 0, 0.5]], "relaxed_in": "r²SCAN", "starting_structure": "a calculated one from the Alexandria database"}, "ground_state": {"method": "r²SCAN", "program": "our DFT code", "energy_above_hull_meV_per_atom": 55, "magnetic_order": "none"}, "run_times": {"this_property": ["Our DFT code, r²SCAN single point with Bader charges (12 atoms, 360 k-points): 27 s on 16 vCPUs (Intel Xeon)."]}}